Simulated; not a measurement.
{"formula": "CoGeTe", "space_group": "Pbca", "property": "relaxed structure and formation energy", "method": {"name": "r²SCAN", "program": "dft", "known_error": "On compounds other than oxides and halides in our tests, it missed measured formation enthalpies by 0.06 eV per atom and volumes by 1.6% on average. Its competing phases and elements may have used any of our builds. Put on one zero, their energies agreed within 0.13 meV per atom in nine of ten, but about one magnetic run in fifty ended in another state."}, "notes": ["A learned potential took the relaxation's first steps, and DFT finished it. No distortion of lower symmetry was looked for, except any that an order of spins or orbitals brings, so the crystal may be unstable against one.", "The values with spin–orbit coupling rest on a further run, with no atom moved. All the others leave it out.", "The hull is built from a list of measured and predicted phases of these elements, in the same method. Most of those were relaxed by a learned potential and then loosely by DFT, which in a few left the potential's cell as it was.", "In our tests the cohesive energies of 22 transition metals missed by 0.4 eV per atom on average, and a compound carries its elements' errors in proportion.", "Our list of phases has no other structure of this formula, so none was compared."], "caution": "Some of these results are doubtful; see the notes after them.", "values": {"formation_energy_eV_per_atom": -0.121, "energy_above_hull_meV_per_atom": 18, "cohesive_energy_eV_per_atom": 3.75, "band_gap_eV": 0.25, "gap_is_direct": false, "least_direct_gap_eV": 0.34, "density_g_per_cm3": 8.08, "volume_Å3_per_atom": 17.75, "magnetic_order": "none", "formation_energy_with_spin_orbit_eV_per_atom": -0.116, "band_gap_with_spin_orbit_eV": 0.24, "least_direct_gap_with_spin_orbit_eV": 0.31, "dimensions_of_bonding": 3, "is_polar": false, "nearest_neighbours_Å": {"Co–Ge": 2.35, "Co–Te": 2.57}, "neighbours": {"Co": "3 Ge (1 at 2.35 and 2 at 2.36 Å), 3 Te (2 at 2.57 and 1 at 2.60 Å) and 1 Co at 2.82 Å", "Ge": "3 Co (1 at 2.35 and 2 at 2.36 Å) and 3 Te (1 at 2.75, 1 at 3.16 and 1 at 3.19 Å) [2 more Te at 3.33 to 3.36 Å]", "Te": "3 Co (2 at 2.57 and 1 at 2.60 Å) and 3 Ge (1 at 2.75, 1 at 3.16 and 1 at 3.19 Å)"}, "shortest_distances_of_other_pairs_Å": {"Ge–Ge": 3.28}, "lowest_mixture_of_other_formulas": [{"formula": "Co2Ge3Te3", "space_group": "R-3", "share_of_atoms": 0.533, "formation_energy_eV_per_atom": -0.147, "structure_is_from": "the Materials Project"}, {"formula": "CoGe", "space_group": "Pnma", "share_of_atoms": 0.267, "formation_energy_eV_per_atom": -0.104, "structure_is_by_analogy": true}, {"formula": "CoTe2", "space_group": "Pnnm", "share_of_atoms": 0.2, "formation_energy_eV_per_atom": -0.167, "structure_is_from": "the Materials Project"}], "energy_above_that_mixture_meV_per_atom": 18}, "measured": ["Measured: band gap 0.6 eV (orthorhombic, approximate)."], "structure": {"cell": {"a": 6.168, "b": 6.208, "c": 11.128}, "sites": [["Co", "8c", 0, 0.1105, 0.1108], ["Ge", "8c", 0.1631, 0.2256, 0.9315], ["Te", "8c", 0.1184, 0.0093, 0.6755]], "relaxed_in": "r²SCAN", "before_relaxation": {"source": "a calculated one from the Materials Project", "space_group": "Pbca", "cell": {"a": 6.166, "b": 6.209, "c": 11.113}, "sites": [["Co", "8c", 0.0003, 0.1101, 0.111], ["Ge", "8c", 0.1632, 0.2257, 0.9315], ["Te", "8c", 0.1182, 0.0099, 0.6752]]}}, "notes_on_the_results": {"notes": ["With a gap as narrow as this crystal's, r²SCAN can put the wrong valley lowest, as it does in Ge.", "Through its 3 Te, Co shares an edge with 1 Ge, and corners with 6 Co (Co–Te–Co 116 to 117°) and 7 Ge. Through its 3 Te, Ge shares edges with 1 Co and 1 Ge, and corners with 7 Co and 4 Ge (Ge–Te–Ge 123 to 136°).", "The formation energy is relative to ferromagnetic fcc Co (lower in r²SCAN than its usual form), diamond Ge and trigonal Te.", "The relaxed crystal is itself among the listed phases, one from the Materials Project, and the Materials Project or the COD lists a sample in its space group.", "No lower state came from starting with parallel or opposed spins.", "The band gap is indirect, from a point near k = (0, 0.16, 0.14) to Γ. At their nearest, the two edges' k-points lie 0.18 Å⁻¹ apart. The least direct gap lies at a point near k = (0, 0.07, 0). Here k is in the reciprocal axes of the conventional cell.", "Spin–orbit coupling changes the gap by at most a third, and on average narrows the direct gaps by under a third of the least one, so the bands are taken not to be inverted by it. Its band edges weren't searched for again with spin–orbit coupling, so its gap with that may be too wide.", "In r²SCAN, a gap as narrow as this crystal's is often half the real one, or less."]}, "run_times": {"relaxation_and_ground_state": ["r²SCAN single point, 4 runs (24 atoms): from 17 s (36 k-points, light settings) to 48 s (36 k-points, spin-polarised, light settings) on 4 vCPUs (AMD EPYC), summing to 2.4 min.", "r²SCAN single point, 7 runs (24 atoms): from 15 s (90 k-points) to 53 s (64 k-points, spin-polarised, light settings) on 16 vCPUs (AMD EPYC), summing to 3.8 min.", "r²SCAN relaxation (24 atoms, 48 k-points, 7 steps): 24 s on 16 vCPUs (AMD EPYC).", "r²SCAN single point with band energies, 3 runs (24 atoms, 75 k-points): from 13 s (bands at 14 k-points) to 25 s (bands at 88 k-points) on 16 vCPUs (AMD EPYC), summing to 51 s.", "r²SCAN+SOC single point with band energies (24 atoms, 36 k-points, bands at 15 k-points): 42 s on 16 vCPUs (AMD EPYC).", "Together these used 1.7 vCPU-hours."]}}